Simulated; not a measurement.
{"formula": "CdZn3Se4", "space_group": "P-43m", "property": "large polarons", "method": {"name": "r²SCAN, by Fröhlich's model and Feynman's solution of it, from the band masses, the Born charges and the vibrations at Γ", "program": "dft", "known_error": "In our tests on six simple semiconductors and halides, the electrons' coupling lay within 20% of the value that follows from measurements in five (listed by Devreese, arXiv:cond-mat/0004497) and was half of it in CuCl (whose measured phonon we took from memory), and holes, edges of d or f bands and compounds of Pb, Bi or Po weren't tested."}, "notes": ["Spin–orbit coupling is left out. Where the edge is made of the p, d or f levels of Se, it can change a mass severalfold, and the other values change with the mass.", "Masses are in electron masses, at the polar phonons' energy from each band edge, and α is the Fröhlich coupling. The model leaves out short-range forces, which can trap a carrier whatever its α.", "The remaining notes are on the crystal's structure and ground state.", "The gap in r²SCAN is typically 20 to 30% too narrow, by our tests."], "caution": "The crystal's structure or ground state is in some doubt; see the notes after the results.", "values": {"electron_frohlich_coupling": 0.39, "electron_polaron_binding_meV": 11, "electron_polaron_mass_m_e": 0.13, "hole_frohlich_coupling": 0.958, "hole_polaron_binding_meV": 28, "hole_polaron_mass_m_e": 0.96, "mean_longitudinal_polar_phonon_meV": 29}, "structure": {"cell": {"a": 5.783}, "sites": [["Cd", "1a", 0, 0, 0], ["Zn", "3c", 0, 0.5, 0.5], ["Se", "4e", 0.2615, 0.2615, 0.2615]], "relaxed_in": "r²SCAN", "starting_structure": "a calculated one from the Materials Project"}, "ground_state": {"method": "r²SCAN", "program": "dft", "energy_above_hull_meV_per_atom": 14, "magnetic_order": "none"}, "notes_on_the_results": {"notes": ["ε∞ is 6.48 and ε₀ is 9.77, and 1/ε∞ − 1/ε₀, as a mean over directions, is 0.0520. The longitudinal polar modes that screen most lie at about 29 meV.", "Electrons, at Γ: the conductivity mass is 0.12, and α uses ⟨√m⟩² = 0.12. Summed over the polar modes, α is 0.39, and with a mean phonon of 29 meV the length √(ħ/2mω) is 33.4 Å. The polaron is bound by 11.3 meV, and its mass is 0.13.", "Holes, at Γ: the conductivity mass is 0.80, and α uses ⟨√m⟩² = 0.71, over 3 bands. Summed over the polar modes, α is 0.96, and with a mean phonon of 29 meV the length √(ħ/2mω) is 13.6 Å. The polaron is bound by 27.9 meV, and its mass is 0.96. By direction and band, the masses run from about 0.11 to 3.0 or more, so one mass stands for them only roughly.", "The remaining notes are on the crystal's structure and ground state.", "Learned potentials relaxed some other structures of this formula and put them higher, and DFT didn't calculate them, so one may still be lower."]}, "run_times": {"this_property": ["r²SCAN DFPT Γ-point phonons, permittivity and Born charges with their ground state (8 atoms, 5×5×5 k-mesh, 6×6×6 k-mesh for the field's response in a reduced basis): 17 min on 4 vCPUs (Intel Xeon Platinum 8259CL).", "r²SCAN single point with band energies (8 atoms, 54 k-points, bands at 49 k-points): 13 s on 4 vCPUs (AMD EPYC).", "Together these used 69 vCPU-minutes."]}}